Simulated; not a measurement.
{"material": "amorphous SiO₂/largely crystalline HfO₂ with an oxide layer of Nb, at 10.9×10¹⁴ cations/cm²", "family": "thinner and thicker dipole layers between amorphous silica and largely crystalline hafnia", "design": {"dopant": "Nb", "codopant": null, "share": 50, "cations": 12}, "added_cations_1e14_per_cm2": {"Nb": 10.88}, "method": "Learned potentials made this structure. NEP89 quenched the two films, and PET-MAD relaxed them, and then, with every mass set to 25 u, melted the middle of the stack at 5000 K, held it at 3200 K for 4.5 ps, cooled it to 1400 K in 9 ps and then to 100 K, and relaxed it. r²SCAN at 500 eV (PAW, Γ point, dipole correction) then relaxed it for up to 12 steps, towards 0.12 eV/Å. Atoms tagged 0 stayed where the potentials put them, and those tagged 2 moved as one body. The undoped stacks' and crystalline oxides' values were calculated beforehand in the DFT code, with the same PAW files. A threshold shift is the vacuum step of a blank, which is the same stack with a layer of HfO₂, less this stack's. The blank's layer has as many cations as this one. What HSE06 adds to the blank is taken from a blank with eight. No cell was tested for whether bonds still join the silica to the hafnia.", "check_against_measurements": "At this dose the method failed its check. With La, Al and Y, mean shifts from the blank were 0.37 V off, where predicting no shift gives 0.29, though the three came out in the measured order. From the stack with no layer, which wasn't the check's zero, they were 0.20 V off. The measured values were interpolated or scaled from other doses, and the other elements and quantities are unchecked at this one. No measured shift was compared for Nb.", "limits": "There is no silicon channel, gate metal or fixed charge, and the layer was put at the interface by hand. The potentials have no explicit long-range electrostatics. PET-MAD's energies favour large dipoles more than r²SCAN's do, so it probably exaggerates differences between layers. The slab's free faces can set its gap. The melt's height is fixed by an assumed volume for each oxide, which the added thickness mostly repeats.", "note": "This is one small glass. Its step scatters from glass to glass by 0.6 to 1.2 V, depending on the layer, so only the mean of many is a prediction. A state's shares are as the DFT code divides it among the atoms, and another division would give other shares.", "zero_of_the_shifts": "The blank only adds HfO₂ to HfO₂, which should shift nothing, yet its vacuum step lies 0.41 ± 0.05 V from that of the stack with no layer, for an unknown cause. So the zero of these shifts is unsure by about that much, and those from the blank were mostly more negative than the measured ones.", "threshold_shift_of_all_cells_V": {"mean": -0.447, "standard_error": 0.063, "cells": 127, "mean_from_the_stack_with_no_layer": -0.03}, "r2SCAN": {"vacuum_step_hafnia_less_silica_eV": -0.215, "slab_gap_eV": 2.587, "highest_filled_state_shares": {"O": 0.96, "Si": 0.0, "Hf": 0.04, "Nb": 0.0}, "lowest_empty_state_shares": {"O": 0.31, "Si": 0.01, "Hf": 0.0, "Nb": 0.68}, "threshold_shift_V": -1.502, "largest_force_left_eV_per_angstrom": 0.08, "dopants": {"Nb": {"effective_coordination_number": 4.84, "oxygen_bond_angstrom": 1.922, "share_of_its_oxygens_on_Si": 0.25, "share_of_its_oxygens_on_Hf": 0.45}}, "Si_O_Si_bridges": 42, "oxygens_on_one_Si": 12, "O_O_bonds": 0}, "structure_from_the_learned_potentials": {"cell_angstrom": [10.5, 10.5, 31.0], "elements": "O O Si O O O O O O Si Si Si Si O O Si O Si O O O Si Si O O Si O O Si O O O O Si O Si Si O O Si O O O O O O O O Si O O O Si O O O O Si Si Si Si O Si Si O O O O O Si O O Hf O O Hf O Hf Hf O O O Hf Hf O O Hf O Hf O Hf O O O Hf O Hf O O O O O Hf O O O O O O O O O O O O O O O O Hf O O Hf Hf O O O Hf O O Hf Hf O O O Hf O O Hf Hf O Hf Hf Hf O O O O Nb O O O Nb O O O Nb Nb Nb O O O Nb O O Nb O O O O O Nb Nb O O O Nb Nb O O O O O O O Nb", "tags": "110010010100100011101110111010101001111001101001011001010110000100111010212121212121211122222212111112212222111211112111111211222211222212212122111111111111111111111111111111111111111111", "positions_angstrom": [[1.667, 4.425, 10.55], [4.543, 8.278, 9.712], [0.344, 5.976, 6.002], [9.718, 9.804, 5.19], [5.308, 0.507, 11.772], [4.152, 6.838, 7.689], [7.251, 0.693, 5.074], [8.165, 7.319, 11.073], [0.529, 8.757, 7.309], [6.766, 0.185, 11.142], [0.458, 9.596, 8.681], [3.5, 6.407, 6.262], [1.8, 7.314, 13.542], [6.832, 5.11, 6.552], [0.654, 3.058, 7.733], [5.507, 4.121, 6.42], [6.787, 10.231, 9.583], [4.825, 6.876, 13.482], [8.196, 6.014, 8.879], [6.113, 8.684, 7.694], [4.15, 3.204, 10.251], [5.348, 4.002, 9.485], [9.128, 7.131, 9.745], [4.323, 5.068, 5.805], [2.663, 6.728, 10.374], [1.312, 9.825, 11.622], [4.928, 5.328, 13.89], [5.189, 3.599, 7.928], [0.457, 2.104, 9.014], [5.562, 2.706, 5.548], [9.575, 8.634, 9.231], [8.28, 10.356, 7.278], [7.662, 1.51, 11.112], [6.818, 10.139, 7.961], [4.544, 0.043, 5.158], [2.601, 3.145, 10.772], [5.404, 3.946, 14.536], [4.842, 7.0, 11.887], [1.738, 2.035, 9.98], [5.759, 1.071, 5.712], [3.595, 9.379, 7.309], [1.4, 8.529, 12.576], [6.891, 3.594, 9.853], [9.48, 6.137, 6.931], [2.734, 2.752, 12.324], [8.721, 3.647, 7.282], [3.735, 7.748, 5.3], [1.359, 9.435, 10.028], [0.486, 8.895, 5.675], [9.532, 2.506, 9.679], [0.003, 6.405, 10.281], [1.92, 6.02, 6.479], [4.563, 8.34, 8.113], [8.701, 3.805, 11.788], [1.916, 9.595, 5.23], [5.083, 5.566, 9.803], [0.292, 7.362, 5.105], [4.27, 6.835, 10.412], [8.2, 2.888, 10.545], [8.717, 0.44, 5.806], [3.476, 9.358, 5.68], [0.119, 4.393, 5.523], [10.071, 3.192, 6.517], [1.384, 5.946, 10.971], [9.642, 1.796, 5.805], [0.574, 0.648, 8.305], [3.378, 7.418, 13.991], [2.641, 0.158, 11.956], [8.556, 1.859, 16.548], [8.234, 5.179, 7.419], [7.554, 9.744, 12.232], [5.866, 0.78, 7.308], [6.695, 5.752, 24.399], [6.947, 7.379, 18.906], [4.946, 6.865, 24.108], [6.79, 6.56, 20.769], [6.694, 4.379, 25.871], [4.968, 4.024, 21.826], [1.448, 3.088, 25.499], [8.27, 7.57, 21.606], [3.197, 4.379, 25.87], [7.01, 0.396, 22.245], [8.447, 8.338, 25.495], [4.898, 4.513, 18.042], [1.449, 9.594, 23.912], [6.221, 7.617, 13.887], [8.515, 3.909, 21.841], [10.23, 2.994, 22.078], [3.195, 5.752, 24.396], [3.196, 9.629, 25.871], [10.196, 0.505, 24.395], [10.196, 4.382, 25.872], [3.197, 1.938, 25.925], [6.697, 7.188, 25.924], [1.577, 3.994, 18.461], [1.448, 4.343, 23.915], [10.005, 6.692, 20.482], [9.642, 6.909, 18.433], [8.393, 1.842, 13.528], [0.897, 5.185, 20.014], [2.059, 7.72, 21.001], [8.445, 4.343, 23.916], [8.447, 3.088, 25.498], [10.268, 5.618, 22.253], [10.196, 1.94, 25.923], [3.196, 7.188, 25.921], [4.946, 1.617, 24.108], [10.196, 7.191, 25.923], [4.922, 2.535, 20.393], [2.928, 0.305, 22.198], [6.492, 3.422, 18.353], [8.445, 9.593, 23.911], [5.071, 2.712, 13.574], [10.201, 0.134, 22.276], [5.129, 7.766, 20.872], [4.847, 0.18, 19.876], [8.446, 6.868, 24.107], [3.362, 5.604, 21.925], [6.6, 5.402, 22.354], [6.618, 1.343, 20.514], [8.435, 2.499, 20.145], [6.744, 2.94, 21.948], [1.344, 9.557, 21.746], [6.696, 0.502, 24.398], [3.155, 3.023, 22.117], [10.355, 2.952, 17.931], [10.196, 9.631, 25.864], [1.448, 8.338, 25.495], [4.946, 9.59, 23.914], [1.448, 1.62, 24.108], [8.516, 9.54, 21.766], [1.314, 4.044, 21.777], [4.947, 4.341, 23.913], [6.697, 1.938, 25.924], [6.697, 9.629, 25.87], [4.947, 8.336, 25.497], [1.349, 8.183, 17.506], [8.446, 1.619, 24.107], [3.196, 0.503, 24.399], [3.694, 1.89, 16.248], [1.446, 6.868, 24.106], [3.207, 1.534, 20.659], [10.195, 5.754, 24.399], [4.947, 3.087, 25.497], [1.79, 2.609, 16.057], [0.936, 7.244, 14.911], [1.701, 2.765, 20.093], [3.16, 5.576, 18.788], [5.55, 9.067, 19.194], [8.806, 7.083, 16.052], [7.364, 1.066, 18.469], [1.448, 6.018, 12.604], [8.316, 2.858, 18.275], [7.934, 10.171, 15.13], [10.408, 0.072, 12.052], [6.157, 9.392, 17.42], [7.776, 6.366, 17.444], [9.058, 0.121, 13.456], [3.893, 1.307, 12.822], [7.213, 9.697, 20.154], [7.022, 3.957, 14.751], [1.896, 10.442, 19.902], [3.493, 6.767, 20.296], [5.661, 1.31, 16.043], [9.26, 8.544, 13.617], [0.209, 6.929, 16.66], [3.331, 0.217, 17.34], [10.446, 0.676, 14.745], [3.401, 3.047, 18.045], [0.569, 0.41, 17.333], [8.468, 4.674, 17.468], [7.076, 0.377, 16.601], [8.572, 3.877, 13.697], [8.489, 5.825, 13.46], [3.408, 0.836, 14.528], [4.63, 3.764, 15.968], [7.928, 7.564, 12.928], [1.868, 9.905, 18.074], [5.265, 5.228, 20.065], [6.007, 5.867, 17.012], [3.81, 8.298, 18.889], [10.003, 3.523, 14.823], [8.406, 5.298, 20.305], [10.239, 8.712, 20.707], [0.939, 5.324, 16.977], [0.043, 2.02, 16.03]]}, "structure_after_r2SCAN": {"cell_angstrom": [10.5, 10.5, 31.0], "elements": "O O Si O O O O O O Si Si Si Si O O Si O Si O O O Si Si O O Si O O Si O O O O Si O Si Si O O Si O O O O O O O O Si O O O Si O O O O Si Si Si Si O Si Si O O O O O Si O O Hf O O Hf O Hf Hf O O O Hf Hf O O Hf O Hf O Hf O O O Hf O Hf O O O O O Hf O O O O O O O O O O O O O O O O Hf O O Hf Hf O O O Hf O O Hf Hf O O O Hf O O Hf Hf O Hf Hf Hf O O O O Nb O O O Nb O O O Nb Nb Nb O O O Nb O O Nb O O O O O Nb Nb O O O Nb Nb O O O O O O O Nb", "tags": "110010010100100011101110111010101001111001101001011001010110000100111010212121212121211122222212111112212222111211112111111211222211222212212122111111111111111111111111111111111111111111", "positions_angstrom": [[1.734, 4.422, 10.579], [4.573, 8.288, 9.708], [0.344, 5.976, 6.002], [9.718, 9.804, 5.19], [5.434, 0.338, 11.821], [4.152, 6.838, 7.689], [7.251, 0.693, 5.074], [8.261, 7.277, 11.092], [0.529, 8.757, 7.309], [6.891, 0.173, 11.15], [0.458, 9.596, 8.681], [3.5, 6.407, 6.262], [1.996, 7.305, 13.533], [6.832, 5.11, 6.552], [0.654, 3.058, 7.733], [5.507, 4.121, 6.42], [6.879, 10.235, 9.581], [5.046, 6.845, 13.44], [8.243, 6.01, 8.887], [6.113, 8.684, 7.694], [4.212, 3.182, 10.264], [5.386, 4.002, 9.478], [9.195, 7.115, 9.747], [4.323, 5.068, 5.805], [2.759, 6.724, 10.437], [1.505, 9.784, 11.545], [5.208, 5.287, 13.804], [5.189, 3.599, 7.928], [0.478, 2.102, 9.015], [5.562, 2.706, 5.548], [9.601, 8.637, 9.248], [8.28, 10.356, 7.278], [7.584, 1.613, 11.133], [6.818, 10.139, 7.961], [4.544, 0.043, 5.158], [2.656, 3.129, 10.784], [5.629, 3.87, 14.411], [5.047, 7.005, 11.847], [1.772, 2.053, 9.962], [5.759, 1.071, 5.712], [3.595, 9.379, 7.309], [1.672, 8.538, 12.553], [6.951, 3.646, 9.792], [9.48, 6.137, 6.931], [2.81, 2.721, 12.328], [8.721, 3.647, 7.282], [3.735, 7.748, 5.3], [1.444, 9.378, 9.959], [0.486, 8.895, 5.675], [9.541, 2.461, 9.672], [0.095, 6.408, 10.254], [1.92, 6.02, 6.479], [4.563, 8.34, 8.113], [8.786, 3.871, 11.716], [1.916, 9.595, 5.23], [5.119, 5.564, 9.776], [0.292, 7.362, 5.105], [4.361, 6.844, 10.422], [8.226, 2.923, 10.524], [8.717, 0.44, 5.806], [3.476, 9.358, 5.68], [0.119, 4.393, 5.523], [10.071, 3.192, 6.517], [1.459, 5.948, 10.986], [9.642, 1.796, 5.805], [0.574, 0.648, 8.305], [3.586, 7.33, 13.942], [2.814, 0.164, 11.79], [8.84, 1.767, 16.532], [8.234, 5.179, 7.419], [7.8, 9.784, 12.183], [5.866, 0.78, 7.308], [7.162, 5.27, 24.355], [7.368, 6.999, 18.871], [5.413, 6.383, 24.064], [7.238, 6.091, 20.711], [7.161, 3.896, 25.827], [5.416, 3.578, 21.788], [1.915, 2.606, 25.455], [8.698, 7.134, 21.514], [3.664, 3.897, 25.826], [7.449, -0.101, 22.217], [8.914, 7.856, 25.451], [5.265, 4.377, 17.91], [1.916, 9.111, 23.868], [6.418, 7.628, 13.862], [8.979, 3.46, 21.808], [10.715, 2.56, 21.96], [3.662, 5.27, 24.352], [3.663, 9.146, 25.827], [10.663, 0.023, 24.351], [10.663, 3.899, 25.828], [3.663, 1.456, 25.881], [7.163, 6.706, 25.88], [2.02, 3.722, 18.356], [1.915, 3.86, 23.871], [10.408, 6.243, 20.423], [10.025, 6.607, 18.391], [8.737, 1.846, 13.393], [1.35, 4.852, 19.963], [2.702, 7.422, 21.04], [8.911, 3.861, 23.872], [8.914, 2.606, 25.454], [10.676, 5.153, 22.194], [10.663, 1.458, 25.879], [3.662, 6.705, 25.877], [5.413, 1.134, 24.064], [10.663, 6.709, 25.879], [5.39, 2.116, 20.34], [3.405, -0.112, 22.138], [6.895, 3.376, 18.336], [8.912, 9.11, 23.867], [5.263, 2.671, 13.413], [10.646, -0.304, 22.23], [5.669, 7.39, 20.902], [5.298, -0.269, 19.87], [8.913, 6.385, 24.063], [3.808, 5.161, 21.908], [7.083, 4.937, 22.291], [7.071, 0.921, 20.526], [8.82, 2.114, 20.111], [7.189, 2.478, 21.968], [1.822, 9.161, 21.729], [7.163, 0.02, 24.354], [3.596, 2.584, 22.059], [10.638, 2.866, 17.956], [10.662, 9.149, 25.82], [1.914, 7.856, 25.451], [5.413, 9.108, 23.87], [1.915, 1.137, 24.064], [8.985, 9.098, 21.723], [1.78, 3.648, 21.7], [5.414, 3.858, 23.869], [7.164, 1.456, 25.88], [7.164, 9.147, 25.826], [5.414, 7.854, 25.453], [1.701, 8.059, 17.57], [8.913, 1.137, 24.063], [3.663, 0.02, 24.355], [3.978, 1.734, 16.218], [1.913, 6.386, 24.062], [3.657, 1.139, 20.606], [10.662, 5.271, 24.355], [5.414, 2.605, 25.453], [2.056, 2.521, 16.26], [1.217, 7.262, 14.938], [2.221, 2.453, 19.956], [3.566, 5.3, 18.732], [6.066, 8.674, 19.148], [9.209, 7.0, 16.018], [7.611, 0.932, 18.395], [1.499, 6.035, 12.615], [8.65, 2.718, 18.297], [8.264, 10.153, 15.049], [10.623, 0.042, 11.987], [6.666, 9.135, 17.366], [8.132, 6.149, 17.288], [9.302, 0.087, 13.406], [4.03, 1.273, 12.753], [7.798, 9.393, 20.031], [7.254, 3.818, 14.619], [2.202, 10.16, 19.88], [4.038, 6.4, 20.313], [5.896, 1.075, 16.026], [9.525, 8.501, 13.533], [0.593, 6.766, 16.698], [3.491, 0.092, 17.322], [10.744, 0.693, 14.684], [3.908, 2.834, 17.983], [0.64, 0.306, 17.313], [8.822, 4.481, 17.247], [7.373, 0.218, 16.586], [8.827, 3.842, 13.634], [8.701, 5.799, 13.47], [3.568, 0.782, 14.447], [4.896, 3.628, 15.847], [8.146, 7.52, 12.949], [1.976, 9.848, 18.026], [5.636, 4.87, 20.042], [6.357, 5.712, 16.822], [4.473, 7.767, 18.81], [10.282, 3.486, 14.775], [8.836, 4.806, 20.187], [10.76, 8.207, 20.725], [1.412, 5.187, 16.925], [0.268, 2.003, 15.983]]}, "run_times": ["melt and quench of 2 cells with the learned potential PET-MAD, 64 runs (186 atoms): 3,165 to 6,610 s each on 4 vCPUs (AMD EPYC, Intel Xeon).", "r²SCAN relaxation, 128 runs (186 atoms): 113 to 1,153 s each on 16 vCPUs (AMD EPYC, Intel Xeon).", "HSE06 single point, 4 runs (186 atoms): 591 to 1,228 s each on 16 vCPUs (AMD EPYC, Intel Xeon)."]}